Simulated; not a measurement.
{"formula": "Tl3VS4", "space_group": "I-43m", "property": "relaxed structure and ground state", "method": {"name": "LDA", "program": "dft", "in_general": "The crystal is relaxed with density functional theory in a plane-wave PAW code, using LDA, the local density approximation, with spin. DFT starts from a learned potential's guess (PET-MAD or PET-OMat) where that lies near the starting structure, and from the starting structure too where the guess goes far. A few collinear magnetic orders are tried wherever a moment survives, and the relaxation keeps the starting symmetry unless such an order lowers it. All this is at 0 K, for perfectly ordered crystals, without zero-point energy, spin–orbit coupling, a Hubbard U or long-range dispersion forces.", "caveats": ["Spin–orbit coupling, which is left out, may narrow this gap. In our tests on 202 insulators with thallium, pooled over methods from PBE and r²SCAN to hybrids and G₀W₀, it took 0.15 eV off the gap in the median, and up to 1.0.", "Its PAW files were made for PBE, and in tests two programs' LDA formation energies typically differed by 0.01 eV per atom, and by 0.02 in oxides."]}, "structure": {"cell": {"a": 7.317}, "sites": [["Tl", "6b", 0, 0.5, 0.5], ["V", "2a", 0, 0, 0], ["S", "8c", 0.1684, 0.1684, 0.1684]], "relaxed_in": "LDA", "starting_structure": "a measured one from the Crystallography Open Database", "before_relaxation": {"space_group": "I-43m", "cell": {"a": 7.504}, "sites": [["Tl", "6b", 0, 0.5, 0.5], ["V", "2a", 0, 0, 0], ["S", "8c", 0.167, 0.167, 0.167]]}}, "values": {"volume_Å3_per_atom": 24.48, "density_g_per_cm3": 6.72, "formation_energy_eV_per_atom": -0.572, "band_gap_eV": 1.77, "least_direct_gap_eV": 1.77, "magnetic_order": "none"}, "measured": ["Measured at an unlisted temperature: a = 7.504 Å (Comptes Rendus Hebdomadaires des Seances de l'Academie des Sciences, Serie C, Sciences Chimiques 287, 47, 1978; COD 1530958). The relaxed volume is 7.3% smaller. In the measured cell, the relaxed fractional coordinates put every atom within 0.02 Å of its measured place."], "notes_on_the_results": {"notes": ["Relaxed Tl₃VS₄: space group I-43m, 8 atoms in the primitive cell, 24.48 Å³ per atom, 6.72 g/cm³", "Neighbours: Tl has 4 S at 2.99 Å, 4 Tl at 3.66 Å and 2 V at 3.66 Å. V has 4 S at 2.13 Å [VS₄ tetrahedron]. S has 1 V at 2.13 Å and 3 Tl at 2.99 Å.", "Formation energy: −0.572 eV per atom, from hcp Tl (space group P6_3/mmc), bcc V (space group Im-3m) and orthorhombic S₈ (space group Fddd).", "Magnetism: no moments survive from a start with parallel spins.", "Band gap (LDA): 1.77 eV, direct, at N. Spin–orbit coupling, which is left out, may narrow this gap. In our tests on 202 insulators with thallium, pooled over methods from PBE and r²SCAN to hybrids and G₀W₀, it took 0.15 eV off the gap in the median, and up to 1.0."]}, "run_times": {"this_calculation": ["LDA single point (8 atoms, 4×4×4 k-mesh, spin-polarised): 6 s on 4 vCPUs (AMD EPYC).", "LDA relaxation, 2 runs (8 atoms): 6 s (6×6×6 k-mesh, 3 steps) and 7 s (4×4×4 k-mesh, 5 steps) on 4 vCPUs (AMD EPYC).", "LDA single point with band energies, 2 runs (8 atoms, 4×4×4 k-mesh): 5 s (bands at 32 k-points) and 5 s (bands at 16 k-points) on 4 vCPUs (AMD EPYC).", "Together these used 1.9 vCPU-minutes."]}}